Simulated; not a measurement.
{"formula": "Ru5Pt", "space_group": "P-62m", "property": "orbital make-up of the electronic states", "method": {"name": "r²SCAN, with Löwdin's projections of the states", "program": "our DFT code", "known_error": "In our tests on 61 crystals, our DFT code and VASP agreed within 0.05 eV on a centre and 1 point on a share nine times in ten, but another choice of orbitals often changes a share by 10 to 60% of itself, and typically moves a centre by 0.1 eV, or by 0.3 for an early metal's d and 0.7 for a metal's p."}, "notes": ["Our DFT code projects the states on free atoms' orbitals, made orthogonal by Löwdin's method, and our own script averages over energy, so counts and shares are approximate.", "A shell's centre is the mean energy of the middle 80% of its filled states, over all its element's atoms, and its marks are the means around their 10% and 90% points. Its count includes its share of the bonds, so a formally empty shell has one too.", "Energies are from the Fermi level, and states are counted down to −12 eV. A shell may have gaps between its marks, so its centre is a mean and needn't be a level. Weight in a distant band can pull a mark far out, and the centre too.", "Densities of states are of both spins, and are converged to about 5%, except beside narrow peaks and in dips. Those at the Fermi level are averaged over about 0.1 eV, so beside a steep edge they take in its tail.", "The rest of the states lies in shells that aren't named, such as most elements' outer s, or in no orbital, as between the atoms. Most metals' empty p shells aren't projected on, so their neighbours' counts and shares take in part of that weight.", "These states are calculated without spin–orbit coupling, which would split Pt 5d."], "structure": {"cell": {"a": 4.705, "c": 4.307}, "sites": [["Ru", "2c", "1/3", "2/3", 0], ["Ru", "3g", 0.3401, 0, 0.5], ["Pt", "1a", 0, 0, 0]], "relaxed_in": "r²SCAN", "starting_structure": "a calculated one from the Alexandria database"}, "values": {"filled_shells": {"Ru 4d": {"electrons_per_atom": 7.1, "centre_eV": -3.3, "lower_mark_eV": -6.1, "upper_mark_eV": -0.9}, "Pt 5d": {"electrons_per_atom": 8.7, "centre_eV": -4.68, "lower_mark_eV": -6.5, "upper_mark_eV": -1.7}}, "states_at_the_fermi_level_per_eV_per_atom": 0.73, "mean_states_per_eV_per_atom_in_ranges_from_the_fermi_level": {"−1.5 to 0 eV": 0.85, "−0.3 to 0 eV": 0.83, "0 to 0.3 eV": 0.82, "0 to 1.5 eV": 1.35}, "shares_at_the_fermi_level_percent": {"Ru 4d": 84, "Pt 5d": 11, "the rest": 6}, "states_at_the_fermi_level_per_eV_per_atom_of_its_element": {"Ru 4d": 0.73, "Pt 5d": 0.46}}, "ground_state": {"method": "r²SCAN", "program": "our DFT code", "energy_above_hull_meV_per_atom": 19, "magnetic_order": "none"}, "notes_on_the_results": {"notes": ["Within 1.5 eV of the Fermi level the density of states, per eV and atom and averaged over about 0.1 eV, is highest (1.70) at +1.10 eV. Within 1.5 eV of the Fermi level it is lowest (0.62) at −0.65 eV."]}, "run_times": {"this_property": ["Our DFT code, r²SCAN single point with density of states (6 atoms, 648 k-points, 3,840-point k-mesh for the density of states): 38 s on 4 vCPUs (AMD EPYC)."]}}